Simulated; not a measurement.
{"formula": "C12H8BrF3N2O3", "space_group": "P-1", "property": "effective masses", "method": {"name": "r²SCAN+rVV10 without spin–orbit coupling or phonons, as the bare bands' conductivity masses, averaged over each edge's carriers at 300 K", "program": "The DFT code and BoltzTraP2 26.3.1"}, "notes": ["A carrier's mass is the harmonic mean over directions.", "The distance to the next band is the least at one k-point, among the states within 0.1 eV of the edge.", "A density-of-states mass gives the effective density of states at 300 K, and can lie under the conductivity mass where a band isn't parabolic.", "Coordinates of k are in the reciprocal axes of the conventional cell.", "The remaining notes are on the crystal's structure and ground state.", "In a crystal of molecules, the gap in r²SCAN+rVV10 was typically 35 to 45% narrower than by G₀W₀ in our tests."], "structure": {"cell": {"a": 6.659, "b": 9.276, "c": 10.258, "alpha": 102.37, "beta": 91.35, "gamma": 104.09}, "sites": [["C", "2i", 0.0171, 0.4158, 0.1623], ["C", "2i", 0.1399, 0.7361, 0.8604], ["C", "2i", 0.2141, 0.9168, 0.2705], ["C", "2i", 0.2282, 0.9241, 0.5235], ["C", "2i", 0.2349, 0.9558, 0.0362], ["C", "2i", 0.2377, 0.9818, 0.4073], ["C", "2i", 0.2489, 0.014, 0.1846], ["C", "2i", 0.2714, 0.0451, 0.6345], ["C", "2i", 0.3067, 0.1808, 0.5884], ["C", "2i", 0.3177, 0.2278, 0.3554], ["C", "2i", 0.3516, 0.3363, 0.6606], ["C", "2i", 0.3864, 0.365, 0.815], ["H", "2i", 0.0292, 0.5104, 0.8957], ["H", "2i", 0.0293, 0.4725, 0.2682], ["H", "2i", 0.0894, 0.8125, 0.8073], ["H", "2i", 0.1688, 0.3999, 0.1353], ["H", "2i", 0.1731, 0.7943, 0.2347], ["H", "2i", 0.294, 0.7267, 0.8319], ["H", "2i", 0.2772, 0.0388, 0.7388], ["H", "2i", 0.3598, 0.35, 0.3939], ["O", "2i", 0.159, 0.8053, 0.0024], ["O", "2i", 0.2857, 0.0372, 0.9583], ["O", "2i", 0.3645, 0.4467, 0.6109], ["N", "2i", 0.2864, 0.1399, 0.4488], ["N", "2i", 0.3019, 0.1685, 0.228], ["Br", "2i", 0.1748, 0.7154, 0.5194], ["F", "2i", 0.2143, 0.2995, 0.8674], ["F", "2i", 0.4358, 0.514, 0.8694], ["F", "2i", 0.4588, 0.692, 0.1494]], "relaxed_in": "r²SCAN+rVV10", "starting_structure": "a measured one from the Crystallography Open Database"}, "values": {"electron_mass_mₑ": 19, "electron_masses_by_direction_mₑ": {"at 18° from [1−1−1]": 11, "at 17° from the normal to the bc plane": 25, "at 17° from [01−1]": 41}, "electron_density_of_states_mass_mₑ": 12, "effective_density_of_conduction_states_at_300_K_per_cm3": 1e+21, "conduction_bottom_at": "zone-boundary point k = (0, 0.5, 0)", "distance_to_the_next_conduction_band_eV": 0.0, "hole_mass_mₑ": 14, "hole_masses_by_direction_mₑ": {"at 24° from [10−1]": 7.8, "at 13° from [1−11]": 20, "at 17° from the normal to the ac plane": 30}, "hole_density_of_states_mass_mₑ": 11, "effective_density_of_valence_states_at_300_K_per_cm3": 9.5e+20, "valence_top_at": "near k = (0.38, −0.62, 0.28)", "distance_to_the_next_valence_band_eV": 0.01}, "ground_state": {"method": "r²SCAN+rVV10", "program": "dft", "energy_above_hull_meV_per_atom": 308, "magnetic_order": "none"}, "notes_on_the_results": {"on_the_method": {"known_error": "We have no test on crystals of molecules or on bands as narrow as its electrons' and holes', whose masses depend strongly on the functional, and whose real carriers often hop as small polarons."}}, "run_times": {"this_property": ["r²SCAN+rVV10 single point with band energies, 5 runs (58 atoms, 16 k-points): from 12 s (bands at 1 k-point) to 1.9 min (bands at 320 k-points) on 16 vCPUs, summing to 4.3 min.", "BoltzTraP2, band interpolation and Boltzmann transport (58 atoms, 4 bands, 310 irreducible k-points): 3 s on 4 vCPUs (AMD EPYC).", "Together these used 68 vCPU-minutes."]}}